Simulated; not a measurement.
{"formula": "Ba", "space_group": "Im-3m", "property": "a first look at the mean thermal expansion and, from orthorhombic up, each axis's", "method": {"name": "quasi-harmonic phonons in a learned potential, starting from the crystal as relaxed in r²SCAN", "program": "the learned potential PET-MAD", "settings": {"potential": "PET-MAD"}, "run_in": "PET-MAD", "in_general": "The potential, not DFT, relaxes the crystal, whose phonons are calculated with it pulled and pushed. Grüneisen's relation gives the expansion, at the volume of 0 K. A potential's phonons can change erratically with strain. Which axis expands most is often wrong. The potential gives the forces and stresses. Our own scripts relax the crystal and take its compliance and force constants by finite differences, phonopy interpolates those, and the scripts sum over the modes."}, "values": {"mean_linear_thermal_expansion_at_300_K_by_a_learned_potential_in_10⁻⁶/K": null, "mean_linear_thermal_expansion_from_300_to_1000_K_by_a_learned_potential_in_10⁻⁶/K": null, "mean_Grüneisen_parameter_at_300_K_by_a_learned_potential": null, "thermal_pressure_coefficient_at_300_K_by_a_learned_potential_in_MPa/K": null, "Reuss_bulk_modulus_at_300_K_by_a_learned_potential_in_GPa": null, "heat_capacity_at_constant_pressure_at_300_K_by_a_learned_potential_in_J/(K·mol_of_atoms)": null, "thermal_expansion_along_a_at_300_K_by_a_learned_potential_in_10⁻⁶/K": null, "thermal_expansion_along_b_at_300_K_by_a_learned_potential_in_10⁻⁶/K": null, "thermal_expansion_along_c_at_300_K_by_a_learned_potential_in_10⁻⁶/K": null}, "structure": {"cell": {"a": 5.067}, "sites": [["Ba", "2a", 0, 0, 0]], "relaxed_in": "r²SCAN", "starting_structure": "a measured one from the Crystallography Open Database"}, "notes_on_the_results": {"notes": ["Thermal expansion, quasi-harmonic to first order, in the learned potential PET-MAD, which learned r²SCAN. The potential itself relaxed the crystal, to 63.32 Å³ per atom, and every value here is for that structure, which DFT didn't relax. The expansion isn't settled, since some modes change so steeply with strain that the approximation fails by 300 K, as it does near a soft mode or in a very anharmonic crystal. Taken at face value it gives a mean linear coefficient of −46.6 × 10⁻⁶/K. The numbers that follow may be far off, and aren't counted as results. The phonons are on a dense mesh, with the crystal pulled and pushed a little. It leaves out electrons, spins, defects, melting and other changes of phase, and any anharmonicity beyond the modes' shift with strain.", "At 300 K the mean linear coefficient is −46.6 × 10⁻⁶/K. The mean coefficient is −45.2 at 100 K and −46.4 at 200 K. By 400 K its mean length has changed by over 1.7%, beyond which this first-order theory isn't trusted. At face value, and if the crystal stays solid, it gives an average of −46.8 from 300 to 1000 K, which isn't counted as a result. The modes and the stiffness are kept as at 0 K, so a real crystal's coefficient usually rises further when hot.", "At 300 K the coefficient is the mean Grüneisen parameter, −1.70, times the heat capacity, 0.66 J/(K cm³), over three times the bulk modulus, 8.0 GPa by Reuss's bound, all at the volume that zero-point motion gives at 0 K. The first two multiply to the thermal pressure coefficient, by which the pressure rises at fixed volume: −1.12 MPa/K.", "The lowest third of the modes, at 37 cm⁻¹ on average, have a Grüneisen parameter of −3.50, and add −32.2 × 10⁻⁶/K to the mean coefficient. For the middle third (54 cm⁻¹) those are −0.98 and −8.9, and for the highest (72 cm⁻¹) −0.61 and −5.5.", "Modes with a negative Grüneisen parameter, which stiffen as the crystal swells, take 47.7 × 10⁻⁶/K from the mean coefficient, which is more than the rest adds. They lie at 44 cm⁻¹ on average.", "Zero-point motion changes the static crystal's volume by −0.44%, and warming to 300 K by a further −3.72%. That takes the bulk modulus from the static crystal's 8.0 GPa to 7.7. The heat capacity at 300 K is 24.8 J/(K·mol of atoms) at constant volume, and 26.6 at constant pressure."]}, "run_times": {"this_calculation": ["The learned potential PET-MAD, relaxation (1 atom): 13 s on 4 vCPUs (AMD EPYC).", "The learned potential PET-MAD, relaxation, and quasi-harmonic phonons in supercells (1-atom unit cell): 19 s on 4 vCPUs (AMD EPYC).", "Together these used 2.1 vCPU-minutes."]}}